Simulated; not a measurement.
{"formula": "CuAgAuZn3", "space_group": "P2_1/m", "property": "electric field gradients and quadrupole couplings", "method": {"name": "r²SCAN", "program": "dft", "known_error": "These runs use's own PAW data, which differ from the ground state's."}, "notes": ["The gradients are for atoms at rest. Vzz is the tensor's principal value of largest size. A coupling is the size of eQVzz/h, for the isotope's tabulated quadrupole moment Q (Stone, IAEA, INDC(NDS)-0833, 2021). A site's number counts its element's sites in the structure's order.", "Spin–orbit coupling is left out, which can move the gradients at and beside Au. In our tests it moved some heavy elements' by next to nothing, and Bi's in Bi₂Se₃ by over half.", "At Cu, Ag, Zn1, Zn2 and Zn3, a coarser mesh of k-points may change the gradient by up to a quarter, or by 0.04 × 10²¹ V/m² where it is small."], "caution": "Some of these results are doubtful; see the notes after them.", "structure": {"cell": {"a": 7.94, "b": 2.85, "c": 8.263, "beta": 106.8}, "sites": [["Cu", "2e", 0.1352, 0.25, 0.2789], ["Ag", "2e", 0.1169, 0.25, 0.6234], ["Au", "2e", 0.6235, 0.25, 0.1355], ["Zn", "2e", 0.1133, 0.25, 0.9497], ["Zn", "2e", 0.635, 0.25, 0.796], ["Zn", "2e", 0.6373, 0.25, 0.4791]], "relaxed_in": "r²SCAN", "starting_structure": "a calculated one from the Alexandria database"}, "values": {"sites": {"Cu": {"Vzz_1e21_V_per_m2": 1.45, "asymmetry": 0.28, "isotope": "63Cu", "quadrupole_coupling_size_MHz": 7.72, "highest_NQR_line_MHz": 3.91}, "Ag": {"Vzz_1e21_V_per_m2": 3.29, "asymmetry": 0.61}, "Au": {"Vzz_1e21_V_per_m2": 8.76, "asymmetry": 0.85, "Vzz_axis": "at 40° to its shortest bond (to Zn)", "isotope": "197Au", "quadrupole_coupling_size_MHz": 116, "highest_NQR_line_MHz": 64.6}, "Zn1": {"Vzz_1e21_V_per_m2": -2.04, "asymmetry": 0.09, "isotope": "67Zn", "quadrupole_coupling_size_MHz": 6.01, "highest_NQR_line_MHz": 1.8}, "Zn2": {"Vzz_1e21_V_per_m2": -4.06, "asymmetry": 0.79, "isotope": "67Zn", "quadrupole_coupling_size_MHz": 12.0, "highest_NQR_line_MHz": 3.28}, "Zn3": {"Vzz_1e21_V_per_m2": -1.25, "asymmetry": 0.48, "isotope": "67Zn", "quadrupole_coupling_size_MHz": 3.67, "highest_NQR_line_MHz": 1.06}}}, "ground_state": {"method": "r²SCAN", "program": "dft", "energy_above_hull_meV_per_atom": 109, "magnetic_order": "none"}, "notes_on_the_results": {"notes": ["At Au, a coarser mesh of k-points changes the gradient by 6%.", "By Löwdin's projections in the DFT code, Au's d orbitals hold 9.78 electrons, and dxy + dx²−y² − (dxz + dyz)/2 − dz² is +0.01, with z along the axis of Vzz. These counts move charge from anions to cations, so they compare only between sites with like neighbours, and to about 0.03 electron. A positive imbalance makes Vzz more positive, but uneven p orbitals, which aren't counted, often outweigh it.", "The gradient at Au is less sure than the known error says. Those of linear gold(I) were 11 to 38% too small, and those of square-planar gold(III) up to 1.9 mm/s off, most of all where the measured one is near zero.", "Where the asymmetry is near 1, Vzz's sign and axis say little.", "The remaining notes are on the crystal's structure and ground state.", "Started from a learned potential's guess instead, DFT relaxes the crystal into another form, with space group P2_1/m and 14.60 Å³ per atom, which is 68 meV per atom lower, and which the energy above the hull doesn't count."]}, "run_times": {"this_property": ["r²SCAN single point with electric field gradients (12 atoms, 1,056 k-points): 46 s on 16 vCPUs (Intel Xeon).", "r²SCAN single point with electric field gradients on a coarser k-mesh as a check (12 atoms, 480 k-points): 91 s on 4 vCPUs (Intel Xeon).", "r²SCAN single point (12 atoms, 480 k-points): 13 s on 16 vCPUs (AMD EPYC).", "Together these used 22 vCPU-minutes."]}}